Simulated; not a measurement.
{"formula": "MoNi2B4", "space_group": "Immm", "property": "Bader charges", "method": {"name": "r²SCAN, with Bader's analysis of the density", "program": "our DFT code", "known_error": "In our tests on over 100 crystals, our DFT code's and VASP's mean charges of an element differed by 0.01 e in the median, and by about 0.3 e at most, in perchlorates, where our DFT code's match a calculation with all the electrons."}, "notes": ["Sites are numbered by element in the order of the structure's list, and are given only where an element's atoms differ by 0.05 e or more.", "A Bader charge is not an oxidation state: in a salt it's usually smaller, and in an alloy it also counts how the atoms share the space.", "Our own script averages the atoms' charges, and gives any maximum of the density on a bond between two like atoms of a non-metal or metalloid to those atoms.", "Electrons between the atoms, as in an electride, count as an atom's unless the density has a maximum there."], "structure": {"cell": {"a": 3.017, "b": 3.079, "c": 12.545}, "sites": [["Mo", "2a", 0, 0, 0], ["Ni", "4j", 0.5, 0, 0.1874], ["B", "4i", 0, 0, 0.4259], ["B", "4j", 0.5, 0, 0.3526]], "relaxed_in": "r²SCAN", "starting_structure": "a calculated one from the Alexandria database"}, "values": {"mean_charges_e": {"Mo": 1.11, "Ni": 0.27, "B": -0.41}, "charges_of_unlike_sites_e": {"B1": -0.56, "B2": -0.27}, "mean_basin_volumes_Å3": {"Mo": 11.0, "Ni": 9.3, "B": 7.2}}, "ground_state": {"method": "r²SCAN", "program": "our DFT code", "energy_above_hull_meV_per_atom": 49, "magnetic_order": "none"}, "run_times": {"this_property": ["Our DFT code, r²SCAN single point with Bader charges (7 atoms, 1,600 k-points): 34 s on 4 vCPUs (AMD EPYC)."]}}